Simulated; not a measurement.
{"formula": "Mn3N2", "space_group": "I4/mmm", "property": "shifts of the vibrations at Γ with pressure", "method": {"name": "harmonic modes at Γ, from force constants by displacements in r²SCAN, in cells with 2% less and more volume, with the shape and atoms relaxed, in the same magnetic order", "program": "The DFT code, with our own scripts for the modes and their slopes", "known_error": "In our only test on a metal, Sb, the slope was nearly twice the measured one, while in 14 insulators without moments, half of 62 measured slopes, all under 10 cm⁻¹ per GPa, were met within 0.4."}, "notes": ["A Grüneisen parameter is −d ln ν/d ln V, and a slope is that times the frequency over the bulk modulus, both at zero pressure and 0 K.", "In our tests, two codes' Grüneisen parameters differed by up to 0.15 for lines above 170 cm⁻¹, and mostly by up to 0.4 for those from 90 to 150, and none under 90 was compared. For a line near 90 cm⁻¹ that pressure softens fast, they were −5.9 and −4.4.", "The k-points can move a metal's low modes far: in our tests a denser mesh raised one by half in one metal, and made a large imaginary one real in another.", "The remaining notes are on the crystal's structure and ground state.", "r²SCAN can give a metal moments that are too large, or that the real one lacks, and can choose the wrong order.", "r²SCAN's large moments on Mn made several metals' volumes over 5% too large in our tests."], "caution": "Some of these results are doubtful; see the notes after them.", "values": {"highest_mode_slope_cm-1_per_GPa": 3.5, "highest_mode_gruneisen_parameter": 0.81, "least_gruneisen_parameter_of_modes_from_50_cm-1": 0.04, "modes": [{"frequency_cm-1": 144, "symmetry": "Eu", "allowed_in": "infrared", "gruneisen_parameter": 0.5, "slope_cm-1_per_GPa": 0.4, "kinetic_energy_and_motion": "Mn 96%"}, {"frequency_cm-1": 172, "symmetry": "Eg", "allowed_in": "Raman", "gruneisen_parameter": 0.47, "slope_cm-1_per_GPa": 0.6, "kinetic_energy_and_motion": "Mn 88%"}, {"frequency_cm-1": 205, "symmetry": "A1g", "allowed_in": "Raman", "gruneisen_parameter": 0.04, "slope_cm-1_per_GPa": 0.1, "kinetic_energy_and_motion": "Mn 100%"}, {"frequency_cm-1": 289, "symmetry": "A2u", "allowed_in": "infrared", "gruneisen_parameter": 1.05, "slope_cm-1_per_GPa": 2.1, "kinetic_energy_and_motion": "Mn 96%"}, {"frequency_cm-1": 444, "symmetry": "Eu", "allowed_in": "infrared", "gruneisen_parameter": 2.21, "slope_cm-1_per_GPa": 6.7, "kinetic_energy_and_motion": "N 82%, Mn 18%; stretches Mn–N"}, {"frequency_cm-1": 456, "symmetry": "Eg", "allowed_in": "Raman", "gruneisen_parameter": 2.35, "slope_cm-1_per_GPa": 7.3, "kinetic_energy_and_motion": "N 88%; stretches Mn–N"}, {"frequency_cm-1": 606, "symmetry": "A2u", "allowed_in": "infrared", "gruneisen_parameter": 0.95, "slope_cm-1_per_GPa": 3.9, "kinetic_energy_and_motion": "N 81%, Mn 19%; stretches Mn–N"}, {"frequency_cm-1": 639, "symmetry": "A1g", "allowed_in": "Raman", "gruneisen_parameter": 0.81, "slope_cm-1_per_GPa": 3.5, "kinetic_energy_and_motion": "N 100%; stretches Mn–N"}], "bulk_modulus_GPa": 147, "percent_change_of_axes_for_1_percent_of_volume": {"a": 0.35, "c": 0.29}}, "structure": {"cell": {"a": 2.962, "c": 12.055}, "sites": [["Mn", "2a", 0, 0, 0], ["Mn", "4e", 0, 0, 0.3335], ["N", "4e", 0, 0, 0.1603]], "relaxed_in": "r²SCAN", "starting_structure": "a calculated one from the Materials Project"}, "ground_state": {"method": "r²SCAN", "program": "dft", "energy_above_hull_meV_per_atom": 0, "magnetic_order": "antiferromagnetic"}, "notes_on_the_results": {"notes": ["If it's really a metal, free electrons largely hide the infrared lines.", "A separate calculation of its harmonic spectrum, by frozen waves, found no imaginary mode at its own wavevectors."]}, "run_times": {"this_property": ["r²SCAN relaxation in a fixed cell, 5 runs (10 atoms, 864 k-points, spin-polarised): from 12 s (3 steps) to 15 s (4 steps) on 16 vCPUs (AMD EPYC), summing to 68 s.", "r²SCAN finite-difference Γ-point phonons with their ground state, 3 runs (10 atoms, 864 k-points, spin-polarised): 6.6 to 7.0 min each on 16 vCPUs (AMD EPYC), summing to 20 min.", "Together these used 5.7 vCPU-hours."]}}